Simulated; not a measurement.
{"material": "amorphous SiO₂/largely crystalline HfO₂ with an oxide layer of Nd, at 3.6×10¹⁴ cations/cm²", "family": "thinner and thicker dipole layers between amorphous silica and largely crystalline hafnia", "design": {"dopant": "Nd", "codopant": null, "share": 50, "cations": 4}, "added_cations_1e14_per_cm2": {"Nd": 3.63}, "method": "Learned potentials made this structure. NEP89 quenched the two films, and PET-MAD relaxed them, and then, with every mass set to 25 u, melted the middle of the stack at 5000 K, held it at 3200 K for 4.5 ps, cooled it to 1400 K in 9 ps and then to 100 K, and relaxed it. r²SCAN in our DFT code at 500 eV (PAW, Γ point, dipole correction) then relaxed it for up to 12 steps, towards 0.12 eV/Å. Atoms tagged 0 stayed where the potentials put them, and those tagged 2 moved as one body. The undoped stacks' and crystalline oxides' values were calculated beforehand in our DFT code, with the same PAW files. A threshold shift is the vacuum step of a blank, which is the same stack with a layer of HfO₂, less this stack's. The learned potential is poor for open 4f shells, so it melted La in place of Nd, and only the DFT relaxation tells the two apart. There Nd is trivalent, with its 4f electrons held in the core, so their levels are left out of the gap. The blank's layer has as many cations as this one. What HSE06 adds to the blank is taken from a blank with eight. No cell was tested for whether bonds still join the silica to the hafnia.", "check_against_measurements": "At this dose the method failed its check. With La, Al and Y, mean shifts from the blank were 0.165 V off, where predicting no shift gives 0.166, though the three came out in the measured order. From the stack with no layer, which wasn't the check's zero, they were 0.05 V off. The measured values were interpolated or scaled from other doses, and the other elements and quantities are unchecked at this one. No measured shift was compared for Nd.", "limits": "There is no silicon channel, gate metal or fixed charge, and the layer was put at the interface by hand. The potentials have no explicit long-range electrostatics. PET-MAD's energies favour large dipoles more than r²SCAN's do, so it probably exaggerates differences between layers. The slab's free faces can set its gap. The melt's height is fixed by an assumed volume for each oxide, which the added thickness mostly repeats.", "note": "This is one small glass. Its step scatters from glass to glass by 0.6 to 1.2 V, depending on the layer, so only the mean of many is a prediction. A state's shares are as our DFT code divides it among the atoms, and another division would give other shares.", "caution": "Some of these results are doubtful; see the notes after them.", "zero_of_the_shifts": "The blank only adds HfO₂ to HfO₂, which should shift nothing, yet its vacuum step lies 0.21 ± 0.05 V from that of the stack with no layer, for an unknown cause. So the zero of these shifts is unsure by about that much, and those from the blank were mostly more negative than the measured ones.", "threshold_shift_of_all_cells_V": {"mean": -0.3, "standard_error": 0.073, "cells": 127, "mean_from_the_stack_with_no_layer": -0.086}, "r2SCAN": {"vacuum_step_hafnia_less_silica_eV": -0.146, "slab_gap_eV": 3.286, "highest_filled_state_shares": {"O": 0.94, "Si": 0.02, "Hf": 0.01, "Nd": 0.03}, "lowest_empty_state_shares": {"O": 0.51, "Si": 0.47, "Hf": 0.0, "Nd": 0.01}, "threshold_shift_V": -0.146, "largest_force_left_eV_per_angstrom": 0.07, "dopants": {"Nd": {"effective_coordination_number": 4.25, "oxygen_bond_angstrom": 2.349, "share_of_its_oxygens_on_Si": 0.42, "share_of_its_oxygens_on_Hf": 0.74}}, "Si_O_Si_bridges": 40, "oxygens_on_one_Si": 16, "O_O_bonds": 0}, "structure_from_the_learned_potentials": {"cell_angstrom": [10.5, 10.5, 28.0], "elements": "O O O O Si O O Si O Si O Si O O O O O Si Si O O Si Si Si O Si O O O Si O O O Si Si O O O Si O Si O O Si O Si O O Si O O O O O Si O O O O O O Si O Si Si O O O Si O O Si O O Hf O O O O O Hf O Hf Hf O O O Hf Hf O Hf Hf O O Hf Hf O O O O O O O O O Hf O O Hf Hf O O O O O O O Hf O O O Hf Hf Hf O Hf Hf O O O Hf O O O Hf O O O Hf O Hf O Hf O O O O Nd O Nd Nd O Nd O", "tags": "1110101011001110101010100111111101010000011100000000000110011100111100011122121222121121222221111111221212212122121121211121112222122112211121221111111111", "positions_angstrom": [[4.752, 4.702, 11.695], [8.212, 7.3, 10.11], [9.296, 3.475, 16.948], [5.884, 2.443, 5.586], [2.857, 1.397, 11.687], [0.564, 1.267, 5.501], [5.45, 9.029, 11.493], [8.22, 1.629, 8.386], [7.907, 5.224, 12.4], [3.855, 5.513, 10.662], [4.979, 0.571, 7.352], [3.121, 4.092, 7.769], [7.744, 9.617, 14.459], [0.678, 9.566, 9.714], [0.612, 8.208, 11.906], [8.508, 2.124, 5.347], [0.947, 6.973, 9.653], [9.2, 8.319, 5.963], [1.548, 8.37, 9.057], [8.0, 7.351, 5.357], [5.496, 0.769, 9.953], [5.835, 0.018, 8.605], [0.642, 9.759, 11.333], [1.862, 1.843, 8.863], [3.276, 1.653, 5.717], [4.46, 7.893, 9.095], [8.442, 1.898, 9.937], [3.306, 4.822, 9.248], [4.599, 7.426, 16.083], [3.264, 6.948, 16.776], [9.808, 4.339, 14.037], [2.536, 6.138, 11.501], [7.012, 6.582, 7.634], [9.371, 4.597, 12.458], [3.934, 6.487, 6.256], [3.085, 8.653, 9.507], [9.583, 1.3, 7.583], [5.411, 6.386, 5.562], [4.66, 1.943, 6.536], [0.157, 7.94, 5.314], [6.974, 6.236, 6.033], [2.261, 2.313, 12.858], [2.953, 1.776, 10.084], [9.79, 1.836, 10.837], [1.915, 0.639, 7.772], [9.534, 1.0, 5.979], [1.792, 3.168, 7.901], [2.84, 7.321, 5.397], [8.152, 7.243, 8.595], [7.395, 0.229, 8.198], [2.162, 9.77, 5.511], [4.149, 7.168, 7.698], [7.429, 4.682, 5.715], [3.195, 5.057, 6.481], [1.643, 8.293, 5.894], [0.451, 9.479, 14.446], [4.815, 6.751, 10.157], [9.048, 9.944, 5.712], [7.467, 2.858, 7.628], [0.005, 5.631, 11.853], [6.902, 0.5, 12.184], [5.522, 0.112, 11.438], [4.41, 3.12, 7.625], [1.981, 0.748, 6.126], [5.644, 9.618, 18.921], [0.522, 1.932, 9.798], [5.677, 8.91, 8.748], [4.329, 0.92, 12.208], [7.337, 3.072, 6.02], [9.196, 7.953, 7.566], [1.437, 8.235, 7.491], [1.025, 6.719, 11.263], [9.485, 8.77, 16.778], [0.554, 5.699, 18.551], [2.266, 0.468, 22.258], [0.514, 6.866, 22.682], [1.897, 6.316, 16.002], [2.27, 9.714, 20.674], [3.954, 3.379, 19.049], [5.767, 9.722, 20.67], [9.266, 0.469, 22.256], [5.767, 7.195, 20.871], [9.329, 9.751, 18.567], [5.766, 0.472, 22.255], [3.602, 5.796, 17.909], [7.55, 3.37, 19.087], [5.766, 1.945, 20.865], [5.827, 4.219, 18.506], [7.518, 8.308, 21.154], [7.517, 4.426, 22.627], [5.766, 5.721, 22.259], [0.518, 3.054, 21.156], [4.018, 4.425, 22.631], [4.986, 0.765, 15.031], [2.6, 9.916, 18.524], [9.447, 10.337, 15.37], [6.03, 10.077, 17.363], [7.096, 5.734, 18.187], [2.011, 10.455, 11.863], [2.905, 0.554, 16.857], [0.517, 4.424, 22.627], [9.267, 7.19, 20.861], [9.939, 0.355, 11.6], [7.52, 6.868, 22.681], [7.329, 8.932, 19.051], [7.518, 3.058, 21.153], [2.267, 7.187, 20.868], [6.164, 6.914, 13.7], [4.016, 8.306, 21.158], [6.708, 1.026, 14.071], [7.517, 9.676, 22.629], [0.515, 9.674, 22.625], [5.789, 2.905, 17.026], [2.267, 1.937, 20.866], [0.3, 8.363, 18.993], [4.357, 8.535, 19.04], [4.015, 6.867, 22.686], [8.293, 3.661, 15.167], [9.268, 1.94, 20.866], [8.414, 1.609, 14.921], [6.708, 3.054, 13.832], [9.021, 4.829, 18.432], [4.016, 3.058, 21.156], [0.296, 2.017, 17.375], [2.356, 8.273, 17.326], [0.379, 7.203, 17.226], [2.266, 5.718, 22.259], [5.766, 4.473, 20.672], [4.016, 1.617, 22.682], [4.018, 9.676, 22.631], [2.222, 4.402, 18.516], [7.516, 1.619, 22.68], [9.264, 9.718, 20.671], [0.509, 3.186, 19.064], [4.858, 1.173, 16.995], [9.268, 4.467, 20.67], [0.517, 1.615, 22.685], [9.225, 6.177, 16.856], [5.801, 4.918, 13.492], [6.996, 5.107, 15.349], [9.266, 5.72, 22.253], [1.859, 3.376, 16.822], [0.518, 8.304, 21.153], [2.269, 4.466, 20.675], [0.534, 1.364, 15.481], [4.415, 0.433, 18.927], [9.678, 3.113, 11.8], [2.287, 0.174, 14.568], [4.108, 4.617, 14.456], [2.043, 4.178, 14.547], [7.34, 8.063, 12.348], [9.094, 0.761, 17.314], [6.885, 7.264, 16.195], [0.767, 0.368, 18.538]]}, "structure_after_r2SCAN": {"cell_angstrom": [10.5, 10.5, 28.0], "elements": "O O O O Si O O Si O Si O Si O O O O O Si Si O O Si Si Si O Si O O O Si O O O Si Si O O O Si O Si O O Si O Si O O Si O O O O O Si O O O O O O Si O Si Si O O O Si O O Si O O Hf O O O O O Hf O Hf Hf O O O Hf Hf O Hf Hf O O Hf Hf O O O O O O O O O Hf O O Hf Hf O O O O O O O Hf O O O Hf Hf Hf O Hf Hf O O O Hf O O O Hf O O O Hf O Hf O Hf O O O O Nd O Nd Nd O Nd O", "tags": "1110101011001110101010100111111101010000011100000000000110011100111100011122121222121121222221111111221212212122121121211121112222122112211121221111111111", "positions_angstrom": [[4.84, 4.625, 11.624], [8.187, 7.368, 10.109], [9.48, 3.301, 16.828], [5.884, 2.443, 5.586], [2.88, 1.402, 11.672], [0.564, 1.267, 5.501], [5.295, 8.953, 11.456], [8.22, 1.629, 8.386], [8.005, 5.158, 12.335], [3.93, 5.471, 10.637], [4.979, 0.571, 7.352], [3.121, 4.092, 7.769], [7.93, 9.411, 14.268], [0.693, 9.531, 9.71], [0.711, 8.161, 11.874], [8.508, 2.124, 5.347], [0.989, 6.917, 9.636], [9.2, 8.319, 5.963], [1.563, 8.333, 9.06], [8.0, 7.351, 5.357], [5.468, 0.742, 9.956], [5.835, 0.018, 8.605], [0.688, 9.717, 11.333], [1.862, 1.843, 8.863], [3.276, 1.653, 5.717], [4.482, 7.878, 9.105], [8.453, 1.869, 9.94], [3.321, 4.812, 9.235], [4.813, 7.236, 16.042], [3.451, 6.775, 16.678], [9.907, 4.243, 14.001], [2.63, 6.117, 11.474], [7.012, 6.582, 7.634], [9.466, 4.548, 12.434], [3.934, 6.487, 6.256], [3.097, 8.617, 9.517], [9.583, 1.3, 7.583], [5.411, 6.386, 5.562], [4.66, 1.943, 6.536], [0.157, 7.94, 5.314], [6.974, 6.236, 6.033], [2.301, 2.291, 12.867], [2.958, 1.805, 10.078], [9.811, 1.782, 10.827], [1.915, 0.639, 7.772], [9.534, 1.0, 5.979], [1.792, 3.168, 7.901], [2.84, 7.321, 5.397], [8.152, 7.243, 8.595], [7.395, 0.229, 8.198], [2.162, 9.77, 5.511], [4.149, 7.168, 7.698], [7.429, 4.682, 5.715], [3.195, 5.057, 6.481], [1.643, 8.293, 5.894], [0.683, 9.346, 14.338], [4.888, 6.701, 10.11], [9.048, 9.944, 5.712], [7.467, 2.858, 7.628], [0.114, 5.568, 11.838], [6.917, 0.268, 12.099], [5.47, 0.026, 11.414], [4.41, 3.12, 7.625], [1.981, 0.748, 6.126], [5.831, 9.401, 18.784], [0.52, 1.885, 9.77], [5.68, 8.909, 8.727], [4.343, 0.902, 12.203], [7.337, 3.072, 6.02], [9.196, 7.953, 7.566], [1.437, 8.235, 7.491], [1.112, 6.671, 11.248], [9.662, 8.595, 16.626], [0.738, 5.497, 18.393], [2.461, 0.264, 22.123], [0.709, 6.663, 22.547], [2.093, 6.167, 15.85], [2.465, 9.511, 20.538], [4.152, 3.153, 18.883], [5.962, 9.518, 20.535], [9.46, 0.266, 22.121], [5.962, 6.991, 20.736], [9.513, 9.563, 18.428], [5.961, 0.268, 22.119], [3.731, 5.61, 17.804], [7.753, 3.178, 18.954], [5.961, 1.741, 20.729], [6.034, 4.002, 18.367], [7.713, 8.105, 21.019], [7.712, 4.223, 22.492], [5.961, 5.518, 22.124], [0.713, 2.851, 21.021], [4.213, 4.222, 22.495], [5.137, 0.572, 14.935], [2.777, 9.725, 18.398], [9.638, 10.146, 15.224], [6.208, 9.881, 17.226], [7.257, 5.532, 18.032], [2.05, 10.454, 11.829], [3.068, 0.386, 16.735], [0.712, 4.221, 22.492], [9.462, 6.986, 20.726], [9.975, 0.309, 11.594], [7.715, 6.665, 22.546], [7.509, 8.724, 18.906], [7.712, 2.855, 21.018], [2.462, 6.984, 20.733], [6.255, 6.767, 13.696], [4.21, 8.103, 21.023], [6.847, 0.858, 13.983], [7.712, 9.473, 22.494], [0.71, 9.47, 22.489], [6.058, 2.679, 16.873], [2.462, 1.734, 20.731], [0.475, 8.165, 18.852], [4.547, 8.325, 18.907], [4.21, 6.664, 22.551], [8.407, 3.451, 15.096], [9.463, 1.737, 20.731], [8.557, 1.411, 14.817], [6.835, 2.868, 13.715], [9.21, 4.649, 18.309], [4.211, 2.854, 21.02], [0.46, 1.826, 17.256], [2.537, 8.081, 17.23], [0.554, 7.022, 17.104], [2.461, 5.514, 22.124], [5.961, 4.269, 20.537], [4.211, 1.414, 22.547], [4.213, 9.472, 22.496], [2.413, 4.194, 18.405], [7.711, 1.415, 22.544], [9.459, 9.514, 20.536], [0.707, 2.987, 18.93], [5.035, 0.986, 16.903], [9.463, 4.264, 20.535], [0.712, 1.412, 22.55], [9.379, 6.02, 16.754], [5.907, 4.766, 13.449], [7.123, 4.907, 15.254], [9.461, 5.517, 22.118], [2.031, 3.208, 16.678], [0.713, 8.1, 21.018], [2.464, 4.263, 20.54], [0.678, 1.233, 15.347], [4.596, 0.226, 18.807], [9.75, 3.064, 11.772], [2.456, 0.156, 14.47], [4.234, 4.443, 14.386], [2.116, 4.085, 14.543], [7.247, 8.036, 12.297], [9.274, 0.578, 17.189], [7.075, 7.052, 16.057], [0.939, 0.172, 18.41]]}, "notes_on_the_results": {"known_limit": "Where our DFT code holds a lanthanide's 4f shell in the core, it uses pslibrary's PAW files with an added f projector. That projector was set by agreement with VASP, so a repeat in VASP isn't wholly independent. "}, "run_times": ["melt and quench of 2 cells with the learned potential PET-MAD, 64 runs (154 atoms): 2,499 to 5,071 s each on 4 vCPUs (AMD EPYC, Intel Xeon).", "r²SCAN relaxation in our DFT code, 127 runs (154 atoms): 107 to 627 s each on 16 vCPUs (AMD EPYC, Intel Xeon).", "HSE06 single point in our DFT code, 4 runs (154 atoms): 523 to 857 s each on 16 vCPUs (AMD EPYC, Intel Xeon)."]}